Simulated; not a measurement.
{"formula": "CaPdP2O7", "space_group": "Imma", "property": "electronic permittivity and Born charges", "method": {"name": "HSE06 perturbation theory, with the ions held, on the structure from r²SCAN", "program": "dft", "known_error": "In our tests of HSE06 on 19 crystals without moments, the electronic permittivity was typically 2% from the measured one, and at worst 35% too low."}, "notes": ["The indices and the reflectance, at normal incidence, hold well below the gap and above the vibrations, and the polarisability is by Clausius and Mossotti's relation. A single permittivity is a mean over directions, and the single index and the reflectance follow from the mean electronic permittivity. The principal indices are listed lowest first, and the birefringence is their spread.", "Tensors have x along a and y in the plane of a and b, and a Born tensor is that of the atom at its site's listed position, with a row for each direction of the field. An element's sites are numbered in the structure's order.", "The structure's stability wasn't tested in HSE06."], "caution": "Some of these results are doubtful; see the notes after them.", "values": {"electronic_permittivity": 3.11, "refractive_index": 1.76, "principal_refractive_indices": [1.741, 1.743, 1.803], "birefringence": 0.062, "reflectance_below_the_gap": 0.076, "electronic_polarisability_Å3_per_formula_unit": 13.6, "electronic_permittivity_tensor": [[3.03, 0, 0], [0, 3.04, 0], [0, 0, 3.25]], "born_charges_e": [{"site": "Ca", "mean": 2.79, "tensor": [[2.51, 0, 0], [0, 3.01, -0.56], [0, 0.02, 2.83]]}, {"site": "Pd", "mean": 1.61, "tensor": [[0.75, 0, -0.59], [0, 1.83, 0], [-0.31, 0, 2.25]]}, {"site": "P", "mean": 3.55, "tensor": [[3.67, 0, 0], [0, 3.26, -0.29], [0, -0.36, 3.72]]}, {"site": "O1", "mean": -1.55, "tensor": [[-0.96, 0, 0], [0, -2.4, 0], [0, 0, -1.3]]}, {"site": "O2", "mean": -1.74, "tensor": [[-1.2, 0, 0], [0, -1.75, 0.81], [0, 0.81, -2.28]]}, {"site": "O3", "mean": -1.61, "tensor": [[-1.81, -0.01, 0.58], [-0.01, -1.37, 0.49], [0.57, 0.65, -1.66]]}]}, "structure": {"cell": {"a": 5.873, "b": 12.963, "c": 7.26}, "sites": [["Ca", "4a", 0, 0, 0], ["Pd", "4c", 0.25, 0.25, 0.25], ["P", "8h", 0, 0.1398, 0.5616], ["O", "4e", 0, 0.25, 0.6632], ["O", "8h", 0, 0.0574, 0.7031], ["O", "16j", 0.2192, 0.1374, 0.4434]], "relaxed_in": "r²SCAN", "starting_structure": "a calculated one from the Materials Cloud three-dimensional crystals database, as copied in the data set Massive Atomic Diversity"}, "ground_state": {"method": "r²SCAN", "program": "dft", "energy_above_hull_meV_per_atom": 0, "magnetic_order": "none"}, "notes_on_the_results": {"notes": ["Where the gap without exact exchange is narrow or closed, as it is here, HSE06's electronic permittivity can be far off.", "The remaining notes are on the crystal's structure and ground state.", "In our tests on compounds of Rh, Ir, Pd, Pt or Au with oxygen or a halogen, so narrow a gap in r²SCAN was typically 45 to 65% narrower than HSE06's, which may itself be too wide."]}, "run_times": {"this_property": ["HSE06 single point (22 atoms, 32 k-points): 15 s on 16 vCPUs (AMD EPYC).", "HSE06 DFPT permittivity and Born charges with their ground state (22 atoms, 32 k-points): 12 min on 32 vCPUs (AMD EPYC).", "Together these used 6.5 vCPU-hours."]}}